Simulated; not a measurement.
{"formula": "KO2", "space_group": "I4/mmm", "property": "relaxed structure and ground state", "method": {"name": "LDA", "program": "dft", "in_general": "The crystal is relaxed with density functional theory in a plane-wave PAW code, using LDA, the local density approximation, with spin. DFT starts from a learned potential's guess (PET-MAD or PET-OMat) where that lies near the starting structure, and from the starting structure too where the guess goes far. A few collinear magnetic orders are tried wherever a moment survives, and the relaxation keeps the starting symmetry unless such an order lowers it. All this is at 0 K, for perfectly ordered crystals, without zero-point energy, spin–orbit coupling, a Hubbard U or long-range dispersion forces.", "caveats": ["The ground state's runs didn't search the filling of the open d or f shell, so a state of lower energy, perhaps with a gap, may have been missed.", "Its PAW files were made for PBE, and in tests two programs' LDA formation energies typically differed by 0.01 eV per atom, and by 0.02 in oxides."]}, "values": {"volume_Å3_per_atom": 14.86, "density_g_per_cm3": 2.65, "formation_energy_eV_per_atom": -1.116, "band_gap_eV": 0.0, "magnetic_order": "ferromagnetic", "net_spin_moment_μB_per_formula_unit": 1.0, "largest_atomic_spin_moment_μB": 0.31}, "structure": {"cell": {"a": 3.733, "c": 6.398}, "sites": [["K", "2a", 0, 0, 0], ["O", "4e", 0, 0, 0.3971]], "relaxed_in": "LDA", "starting_structure": "a measured one from the Crystallography Open Database", "before_relaxation": {"space_group": "I4/mmm", "cell": {"a": 4.033, "c": 6.699}, "sites": [["K", "2a", 0, 0, 0], ["O", "4e", 0, 0, 0.4045]]}}, "measured": ["Measured at an unlisted temperature: a = 4.033 Å and c = 6.699 Å (Abrahams and Kalnajs, Acta Crystallographica 8, 503, 1955; COD 2310803). The relaxed volume is 18.2% smaller. In the measured cell, the relaxed fractional coordinates put every atom within 0.05 Å of its measured place."], "notes_on_the_results": {"notes": ["Relaxed KO₂: space group I4/mmm, 3 atoms in the primitive cell, 14.86 Å³ per atom, 2.65 g/cm³", "Neighbours: K has 10 O (2 at 2.54 and 8 at 2.72 Å). O has 1 O at 1.32 Å and 5 K (1 at 2.54 and 4 at 2.72 Å). The shortest K–K distance is 3.73 Å.", "DFT ends in this structure both from the starting structure and from a learned potential's guess.", "Formation energy: −1.116 eV per atom, from bcc K (space group Im-3m) and O₂ molecules.", "Magnetism: ferromagnetic, with a net moment of 1.00 μB per formula unit (μ₀M = 0.261 T). The moments within atomic spheres, whose radii are about 0.4 of each atom's shortest bond and so grow with it, are O 0.31 μB.", "This is the lowest state found from ten collinear starts. On the structure relaxed from parallel spins, rougher runs with fewer k-points give the states these energies in meV per O, by the share of O–O pairs that are opposed: parallel, 0; 1/4 at 3.24 Å and half at 3.73 Å, +14.7; half at 3.24 Å and half at 3.73 Å, +20; half at 3.24 Å and all at 3.73 Å, +39. With each relaxed and with the full k-points, the best other state of short period lies 14.2 meV per O higher. An order that turns over less often, as with two layers up and two down, or unevenly, as with one spin in four, lies closer to parallel spins, at +12.6 meV per O with the full k-points, but isn't counted as the best other state. The list leaves out further states, from +49 up.", "Band gap (LDA): none, so it is a metal. The density of states at the Fermi level, averaged over about 0.1 eV, is 0.61 per eV per atom. Its spin polarisation is 100%, in favour of the minority spin. It is a half-metal: the majority spin has a gap of 5.10 eV, with the Fermi level 0.46 eV above the gap's lower edge. But its O₂ or O₃ groups have unpaired electrons, which LDA spreads into a band. The superoxides of K, Rb and Cs are really insulators (Kováčik et al., 2012, arXiv:1206.1423), and this crystal may well be one too."]}, "run_times": {"this_calculation": ["LDA single point, 16 runs: from 2 s (3 atoms, 200 k-points, spin-polarised) to 7 s (6 atoms, 216 k-points, spin-polarised, light settings) on 4 vCPUs, summing to 64 s.", "LDA single point, 2 runs (spin-polarised): 9 s (6 atoms, 2,400 k-points) and 12 s (12 atoms, 1,200 k-points) on 16 vCPUs (AMD EPYC).", "LDA relaxation, 3 runs (3 atoms, spin-polarised): from 3 s (245 k-points, 6 steps) to 7 s (7×7×7 k-mesh, 2 steps) on 4 vCPUs, summing to 15 s.", "LDA relaxation, 5 runs (spin-polarised): from 4 s (6 atoms, 500 k-points, 2 steps) to 13 s (12 atoms, 216 k-points, 6 steps) on 16 vCPUs, summing to 40 s.", "LDA single point with band energies, 3 runs (3 atoms, 4,800 k-points, spin-polarised): from 9 s (bands at 399 k-points) to 17 s (bands at 6 k-points) on 4 vCPUs, summing to 43 s.", "Together these used 24 vCPU-minutes."]}}